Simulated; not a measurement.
{"material": "amorphous SiO₂/largely crystalline HfO₂ with an oxide layer of 75% Sn and 25% Ga", "family": "dipole layers between amorphous silica and largely crystalline hafnia", "design": {"dopant": "Sn", "codopant": "Ga", "share": 25}, "added_cations_1e14_per_cm2": {"Ga": 1.81, "Sn": 5.44}, "method": "Learned potentials made this structure. NEP89 quenched the two films, and PET-MAD relaxed them, and then, with every mass set to 25 u, melted the middle of the stack at 5000 K, held it at 3200 K for 4.5 ps, cooled it to 1400 K in 9 ps and then to 100 K, and relaxed it. r²SCAN at 500 eV (PAW, Γ point, dipole correction) then relaxed it for up to 12 steps, towards 0.12 eV/Å. Atoms tagged 0 stayed where the potentials put them, and those tagged 2 moved as one body. The undoped stacks' and crystalline oxides' values were calculated beforehand in the DFT code, with the same PAW files. A threshold shift is the vacuum step of a blank, which is the same stack with a layer of HfO₂, less this stack's.", "check_against_measurements": "This method missed its check: for six elements, differences between mean shifts were 0.32 V off, where 0.25 was allowed and predicting no change gives 0.44. That supports a large change's direction, and not its size. The other quantities are unchecked. No measured shift was compared for Ga. No measured shift was compared for Sn.", "limits": "There is no silicon channel, gate metal or fixed charge, and the layer was put at the interface by hand. The potentials have no explicit long-range electrostatics. PET-MAD's energies favour large dipoles more than r²SCAN's do, so it probably exaggerates differences between layers. The slab's free faces can set its gap. The melt's height is fixed by an assumed volume for each oxide, which the added thickness mostly repeats.", "note": "This is one small glass. Its step scatters from glass to glass by 0.6 to 1.2 V, depending on the layer, so only the mean of many is a prediction. A state's shares are as the DFT code divides it among the atoms, and another division would give other shares.", "zero_of_the_shifts": "The blank only adds HfO₂ to HfO₂, which should shift nothing, yet its vacuum step lies 0.26 ± 0.05 V from that of the stack with no layer, for an unknown cause. So the zero of these shifts is unsure by about that much, and those from the blank were mostly more negative than the measured ones.", "threshold_shift_of_all_cells_V": {"mean": 0.114, "standard_error": 0.069, "cells": 120, "mean_from_the_stack_with_no_layer": 0.375}, "r2SCAN": {"vacuum_step_hafnia_less_silica_eV": -1.132, "slab_gap_eV": 3.15, "highest_filled_state_shares": {"O": 0.96, "Si": 0.0, "Hf": 0.04, "Sn": 0.0, "Ga": 0.0}, "lowest_empty_state_shares": {"O": 0.58, "Si": 0.03, "Hf": 0.06, "Sn": 0.31, "Ga": 0.02}, "threshold_shift_V": -0.286, "largest_force_left_eV_per_angstrom": 0.075, "dopants": {"Ga": {"effective_coordination_number": 4.33, "oxygen_bond_angstrom": 1.89, "share_of_its_oxygens_on_Si": 0.5, "share_of_its_oxygens_on_Hf": 0.5}, "Sn": {"effective_coordination_number": 5.09, "oxygen_bond_angstrom": 2.037, "share_of_its_oxygens_on_Si": 0.43, "share_of_its_oxygens_on_Hf": 0.39}}, "Si_O_Si_bridges": 42, "oxygens_on_one_Si": 12, "O_O_bonds": 0}, "structure_from_the_learned_potentials": {"cell_angstrom": [10.5, 10.5, 29.0], "elements": "O O O O O O Si O O O O O Si Si O O Si O O Si O O Si Si O O O Si O Si Si O O O O O Si O O O Si O O Si Si Si O Si Si Si Si Si O O Si Si O O O O O Si O O Si O O O O O O O Hf O Hf Hf O Hf Hf Hf O Hf O O O O O O O Hf Hf O Hf Hf O O O O Hf O O O Hf O O O O Hf O O O O O Hf O O O Hf Hf Hf O Hf O O O Hf Hf O O O O O O O O O O Hf Hf O O O Hf O O Sn O O O O O Ga Sn O Sn Sn O O O O O Ga O O Sn Sn O", "tags": "11011101000011110100001111110101011001101010001011111001111110011000000121112121222212212121211121221121211211122111211112222122112212222121112211111111111111111111111", "positions_angstrom": [[7.625, 4.22, 11.227], [0.427, 9.589, 15.068], [5.738, 10.232, 6.222], [4.756, 7.686, 13.45], [3.156, 5.37, 13.118], [4.55, 1.174, 10.439], [6.43, 6.566, 7.451], [1.265, 5.759, 11.463], [1.25, 0.537, 7.336], [0.655, 1.933, 5.215], [3.642, 8.702, 6.661], [6.142, 5.999, 8.972], [2.839, 1.926, 13.639], [5.068, 6.74, 9.986], [10.076, 1.276, 8.982], [5.379, 10.002, 12.25], [0.728, 7.141, 7.852], [2.24, 1.854, 9.377], [9.621, 7.134, 5.305], [8.644, 1.46, 8.19], [10.139, 5.967, 7.609], [3.02, 0.403, 5.543], [2.848, 6.126, 11.7], [1.904, 9.819, 14.335], [9.155, 6.361, 11.371], [9.498, 2.638, 11.741], [0.421, 8.371, 11.546], [9.342, 5.602, 14.97], [0.461, 9.756, 5.11], [5.825, 8.448, 12.501], [0.999, 1.764, 8.372], [4.126, 5.659, 10.8], [2.16, 6.698, 7.199], [0.686, 7.174, 9.451], [6.794, 1.759, 11.761], [4.944, 6.432, 6.736], [1.363, 0.512, 5.719], [7.908, 2.313, 9.414], [7.15, 8.655, 13.479], [7.773, 0.113, 7.964], [3.338, 0.646, 9.534], [8.379, 9.39, 5.793], [1.428, 4.216, 16.581], [7.14, 9.61, 6.85], [4.124, 10.233, 6.6], [3.674, 7.267, 7.372], [4.272, 1.74, 12.933], [10.28, 2.947, 6.2], [0.146, 6.869, 10.957], [8.024, 5.444, 12.206], [1.929, 9.01, 11.434], [7.98, 2.661, 11.022], [9.837, 0.939, 13.512], [0.056, 8.493, 7.256], [9.87, 8.713, 5.804], [5.314, 1.052, 11.859], [6.624, 6.068, 12.688], [2.908, 7.74, 11.593], [3.463, 5.911, 15.574], [5.871, 6.71, 15.826], [1.59, 2.228, 12.619], [9.252, 5.818, 6.253], [8.962, 2.128, 6.738], [5.798, 7.834, 10.947], [10.476, 2.329, 13.032], [9.746, 4.379, 5.609], [3.961, 7.389, 8.967], [6.796, 8.162, 7.514], [7.65, 5.815, 6.658], [4.055, 0.388, 8.094], [0.745, 3.134, 7.516], [2.488, 9.893, 10.18], [5.238, 6.655, 22.36], [8.837, 1.648, 20.061], [5.25, 0.181, 17.858], [8.618, 5.608, 18.536], [5.238, 2.771, 23.833], [6.963, 8.403, 19.757], [3.488, 4.067, 23.463], [1.742, 0.444, 18.601], [1.738, 2.772, 23.836], [6.989, 9.318, 23.461], [10.488, 0.289, 22.075], [6.988, 2.818, 21.879], [2.41, 0.8, 14.757], [5.24, 8.024, 23.831], [5.238, 10.464, 23.885], [6.947, 4.392, 18.172], [3.486, 2.817, 21.878], [1.944, 5.495, 18.149], [3.488, 9.318, 23.461], [5.12, 9.409, 19.666], [6.986, 4.068, 23.463], [0.118, 3.255, 19.813], [3.194, 9.452, 17.869], [3.492, 1.456, 18.336], [3.488, 0.29, 22.071], [6.922, 1.613, 18.243], [8.736, 6.654, 22.361], [10.492, 8.068, 21.874], [0.048, 9.819, 17.959], [8.785, 9.494, 19.936], [10.488, 9.315, 23.462], [1.727, 1.679, 20.255], [3.489, 5.54, 22.074], [8.758, 7.078, 15.454], [5.29, 1.675, 20.276], [1.738, 6.654, 22.359], [3.044, 3.192, 14.692], [7.098, 9.695, 18.158], [3.978, 4.174, 17.804], [8.738, 8.023, 23.832], [8.738, 10.464, 23.89], [6.979, 2.948, 19.738], [1.967, 9.958, 12.733], [5.691, 4.079, 14.774], [10.489, 2.815, 21.881], [8.646, 0.476, 18.363], [10.41, 8.305, 19.75], [3.66, 2.876, 19.774], [2.743, 8.592, 14.824], [5.239, 1.404, 22.36], [3.489, 8.067, 21.876], [1.738, 5.213, 23.886], [5.238, 5.214, 23.888], [5.398, 5.618, 18.672], [1.738, 1.404, 22.363], [8.739, 2.773, 23.836], [8.765, 6.879, 20.265], [5.248, 4.201, 20.074], [8.734, 5.214, 23.889], [6.987, 5.54, 22.073], [1.7, 6.921, 19.978], [6.992, 8.068, 21.875], [1.738, 8.022, 23.83], [6.99, 0.292, 22.073], [1.739, 10.463, 23.888], [3.414, 8.279, 19.736], [10.487, 4.068, 23.465], [5.088, 1.389, 16.249], [5.196, 6.925, 20.267], [8.707, 4.134, 19.966], [8.74, 1.405, 22.364], [10.486, 5.54, 22.075], [1.7, 9.492, 20.0], [4.577, 3.22, 16.103], [2.07, 4.173, 19.728], [8.512, 9.513, 16.009], [0.366, 6.135, 14.63], [9.644, 7.385, 18.07], [0.194, 3.321, 14.379], [10.326, 3.122, 16.408], [6.966, 8.315, 15.435], [5.296, 9.162, 16.369], [3.624, 7.872, 16.387], [5.141, 5.85, 14.11], [6.95, 6.933, 18.382], [9.223, 1.579, 16.409], [0.057, 4.965, 18.619], [1.546, 7.275, 16.989], [8.714, 4.998, 13.621], [9.416, 0.335, 15.102], [3.749, 6.836, 18.187], [0.382, 2.137, 18.138], [1.896, 4.898, 14.716], [10.32, 8.192, 16.413], [9.192, 4.682, 16.326]]}, "structure_after_r2SCAN": {"cell_angstrom": [10.5, 10.5, 29.0], "elements": "O O O O O O Si O O O O O Si Si O O Si O O Si O O Si Si O O O Si O Si Si O O O O O Si O O O Si O O Si Si Si O Si Si Si Si Si O O Si Si O O O O O Si O O Si O O O O O O O Hf O Hf Hf O Hf Hf Hf O Hf O O O O O O O Hf Hf O Hf Hf O O O O Hf O O O Hf O O O O Hf O O O O O Hf O O O Hf Hf Hf O Hf O O O Hf Hf O O O O O O O O O O Hf Hf O O O Hf O O Sn O O O O O Ga Sn O Sn Sn O O O O O Ga O O Sn Sn O", "tags": "11011101000011110100001111110101011001101010001011111001111110011000000121112121222212212121211121221121211211122111211112222122112212222121112211111111111111111111111", "positions_angstrom": [[7.733, 4.274, 11.155], [0.612, 9.566, 14.838], [5.738, 10.232, 6.222], [4.922, 7.714, 13.41], [3.298, 5.379, 13.038], [4.591, 1.203, 10.415], [6.43, 6.566, 7.451], [1.352, 5.791, 11.428], [1.25, 0.537, 7.336], [0.655, 1.933, 5.215], [3.642, 8.702, 6.661], [6.142, 5.999, 8.972], [2.975, 2.006, 13.536], [5.102, 6.771, 9.965], [10.078, 1.26, 8.977], [5.526, 10.038, 12.183], [0.728, 7.141, 7.852], [2.246, 1.861, 9.373], [9.621, 7.134, 5.305], [8.644, 1.46, 8.19], [10.139, 5.967, 7.609], [3.02, 0.403, 5.543], [2.934, 6.142, 11.652], [2.104, 9.902, 14.218], [9.25, 6.425, 11.321], [9.612, 2.707, 11.647], [0.542, 8.408, 11.561], [9.56, 5.607, 14.848], [0.461, 9.756, 5.11], [5.964, 8.488, 12.441], [0.999, 1.764, 8.372], [4.205, 5.66, 10.764], [2.16, 6.698, 7.199], [0.732, 7.222, 9.44], [6.898, 1.805, 11.695], [4.944, 6.432, 6.736], [1.363, 0.512, 5.719], [7.94, 2.372, 9.364], [7.322, 8.684, 13.369], [7.773, 0.113, 7.964], [3.367, 0.676, 9.523], [8.379, 9.39, 5.793], [1.667, 4.255, 16.449], [7.14, 9.61, 6.85], [4.124, 10.233, 6.6], [3.674, 7.267, 7.372], [4.423, 1.766, 12.892], [10.28, 2.947, 6.2], [0.242, 6.92, 10.951], [8.157, 5.479, 12.139], [2.047, 9.032, 11.385], [8.076, 2.715, 10.965], [10.039, 0.966, 13.338], [0.056, 8.493, 7.256], [9.87, 8.713, 5.804], [5.43, 1.083, 11.794], [6.776, 6.118, 12.622], [3.013, 7.757, 11.579], [3.688, 5.994, 15.446], [6.139, 6.665, 15.725], [1.759, 2.319, 12.483], [9.252, 5.818, 6.253], [8.962, 2.128, 6.738], [5.862, 7.865, 10.894], [10.638, 2.385, 12.898], [9.746, 4.379, 5.609], [3.961, 7.389, 8.967], [6.796, 8.162, 7.514], [7.65, 5.815, 6.658], [4.055, 0.388, 8.094], [0.745, 3.134, 7.516], [2.547, 9.879, 10.098], [5.604, 6.616, 22.138], [9.196, 1.633, 19.831], [5.59, 0.184, 17.695], [8.958, 5.587, 18.331], [5.603, 2.732, 23.611], [7.321, 8.369, 19.552], [3.853, 4.028, 23.241], [2.074, 0.439, 18.388], [2.104, 2.733, 23.614], [7.355, 9.279, 23.239], [10.854, 0.249, 21.853], [7.353, 2.778, 21.657], [2.483, 0.912, 14.665], [5.606, 7.984, 23.609], [5.603, 10.424, 23.663], [7.296, 4.378, 17.965], [3.852, 2.777, 21.656], [2.266, 5.518, 17.999], [3.854, 9.278, 23.239], [5.46, 9.388, 19.472], [7.351, 4.028, 23.241], [0.458, 3.247, 19.613], [3.521, 9.47, 17.696], [3.82, 1.474, 18.094], [3.854, 0.25, 21.849], [7.255, 1.611, 18.02], [9.102, 6.614, 22.139], [10.857, 8.029, 21.652], [0.392, 9.825, 17.725], [9.147, 9.476, 19.723], [10.854, 9.276, 23.24], [2.08, 1.661, 20.034], [3.855, 5.501, 21.852], [8.981, 7.077, 15.32], [5.634, 1.642, 20.04], [2.103, 6.614, 22.137], [3.256, 3.242, 14.594], [7.421, 9.684, 17.985], [4.323, 4.167, 17.562], [9.104, 7.983, 23.61], [9.103, 10.425, 23.668], [7.321, 2.943, 19.52], [2.182, 10.045, 12.622], [5.914, 4.075, 14.578], [10.854, 2.776, 21.659], [8.974, 0.456, 18.153], [10.761, 8.292, 19.544], [4.012, 2.868, 19.559], [3.016, 8.758, 14.746], [5.605, 1.365, 22.138], [3.855, 8.028, 21.654], [2.103, 5.174, 23.664], [5.603, 5.174, 23.666], [5.746, 5.62, 18.412], [2.104, 1.364, 22.141], [9.105, 2.734, 23.614], [9.112, 6.868, 20.054], [5.589, 4.188, 19.826], [9.1, 5.174, 23.667], [7.352, 5.5, 21.851], [2.053, 6.901, 19.79], [7.357, 8.029, 21.653], [2.103, 7.983, 23.608], [7.356, 0.252, 21.851], [2.104, 10.424, 23.666], [3.764, 8.283, 19.555], [10.853, 4.028, 23.243], [5.43, 1.32, 16.013], [5.574, 6.896, 20.04], [9.041, 4.112, 19.767], [9.106, 1.366, 22.142], [10.851, 5.501, 21.853], [2.034, 9.481, 19.794], [4.876, 3.133, 15.905], [2.428, 4.158, 19.518], [8.764, 9.508, 15.855], [0.573, 6.174, 14.505], [9.95, 7.391, 17.868], [0.38, 3.358, 14.255], [10.602, 3.106, 16.239], [7.225, 8.281, 15.318], [5.593, 9.144, 16.234], [3.89, 7.924, 16.245], [5.324, 5.866, 14.028], [7.305, 6.932, 18.15], [9.512, 1.562, 16.237], [0.396, 4.999, 18.502], [1.839, 7.314, 16.823], [8.883, 5.005, 13.526], [9.611, 0.327, 14.911], [4.068, 6.849, 18.014], [0.719, 2.155, 17.921], [2.119, 4.961, 14.635], [10.606, 8.186, 16.213], [9.466, 4.687, 16.208]]}, "run_times": ["melt and quench of 2 cells with the learned potential PET-MAD, 64 runs (167 atoms): 2,105 to 6,058 s each on 4 vCPUs (AMD EPYC, Intel Xeon).", "r²SCAN relaxation, 128 runs (167 atoms): 113 to 1,350 s each on 16 vCPUs (AMD EPYC, Intel Xeon).", "HSE06 single point, 4 runs (167 atoms): 551 to 1,048 s each on 16 vCPUs (Intel Xeon)."]}